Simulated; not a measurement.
{"formula": "Co2Br3Cl", "space_group": "Pmm2", "property": "refractive index and optical absorption", "method": {"name": "r²SCAN+U+rVV10 by independent particles, moved to HSE06's gap, without excitons, local fields, phonons or spin–orbit coupling", "program": "dft", "known_error": "We have no test on magnets, and in our tests on 54 other crystals with direct gaps over 1.2 eV, it missed the refractive index measured below the gap by 3% on average."}, "notes": ["In a magnet one shift for all transitions is crude, and those within an ion's own shell, which colour many such crystals, are missing. Local fields would lower the index and the absorption most for light polarised perpendicular to its layers. In our tests on four layered semiconductors, that index less the one within the layers was 0.2 to 0.6 too high, so a large birefringence may be half the real one, and a small one many times too small or of the wrong sign.", "The onsets share the error of HSE06's gap. In our tests on 44 magnetic insulators of 3d metals, HSE06 missed the measured gap, mostly an edge of absorption, by 0.7 eV on average, and was usually too wide.", "The remaining notes are on the crystal's structure and ground state.", "In our tests on five chlorides and bromides, the gap in r²SCAN with a U was up to 1.5 eV too narrow.", "r²SCAN+U+rVV10 can choose the wrong magnetic order, or give one to a crystal that really has none."], "caution": "Some of these results are doubtful; see the notes after them.", "structure": {"cell": {"a": 3.794, "b": 3.836, "c": 11.136}, "sites": [["Co", "1a", 0, 0, 0], ["Co", "1d", 0.5, 0.5, 0.4851], ["Br", "1b", 0, 0.5, 0.3511], ["Br", "1b", 0, 0.5, 0.8678], ["Br", "1c", 0.5, 0, 0.6176], ["Cl", "1c", 0.5, 0, 0.1159]], "relaxed_in": "r²SCAN+U+rVV10 (U = 2.3 eV on Co)", "starting_structure": "a calculated one from the Open Quantum Materials Database"}, "values": {"refractive_index_at_long_wavelengths": 1.87, "electronic_permittivity": 3.51, "refractive_index_at_589_nm": 1.92, "refractive_index_at_589_nm_by_polarisation": {"along a": 1.91, "along b": 1.95, "along c": 1.9}, "birefringence_at_long_wavelengths": 0.032, "birefringence_at_589_nm": 0.043, "abbe_number": 25, "onset_of_direct_absorption_at_1_per_μm_eV": 3.97, "onset_above_band_gap_eV": 0.33, "onset_of_direct_absorption_at_10_per_μm_eV": 4.25, "direct_absorption_at_589_nm_per_μm": 0, "efficiency_of_an_ideal_solar_cell_0.5_μm_thick_by_direct_absorption_percent": 0.1}, "ground_state": {"method": "r²SCAN+U+rVV10", "program": "dft", "energy_above_hull_meV_per_atom": 56, "magnetic_order": "antiferromagnetic"}, "notes_on_the_results": {"notes": ["Every transition is moved up by 1.00 eV, which makes the least direct gap 3.82 eV, as in HSE06. The band gap in HSE06 is 3.64 eV, and without phonons nothing is absorbed between the two.", "The transition across r²SCAN+U+rVV10's least direct gap is forbidden or nearly so: its Kane energy 2|p|²/m is under 0.01 eV. No transition at that point up to 3.0 eV higher has a mean Kane energy of 1 eV.", "Some polarisation reaches 1 per μm at 3.92 eV, and at 4.09 eV all of them do, a spread of 0.17 eV. By axis, it is first reached at 3.97 eV along a, 3.93 eV along b and 4.09 eV along c.", "Up to 11 eV, the mean ε₂, smoothed by 0.1 eV, has peaks of 2.2 at 4.9 eV and 4.9 at 10.0 eV.", "The order of its spins splits polarisations that the given structure makes alike, so the spread of the onsets is unsure, and the birefringence may owe something to that order."]}, "run_times": {"this_property": ["HSE06 single point with band energies (12 atoms, 24 k-points, bands at 4 k-points, spin-polarised): 22 s on 16 vCPUs (AMD EPYC).", "r²SCAN+U+rVV10 single point with independent-particle optics (12 atoms, 128 k-points, 141 bands, k·p interpolation between the k-points, spin-polarised): 2.0 min on 16 vCPUs (Intel Xeon).", "r²SCAN+U+rVV10 single point with independent-particle optics (12 atoms, 128 k-points, 1 k-point for the optics, 46 empty bands, spin-polarised): 45 s on 16 vCPUs (AMD EPYC).", "Together these used 50 vCPU-minutes."]}}